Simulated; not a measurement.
{"formula": "Y8PTe3Se3", "space_group": "R-3m", "property": "electric field gradients and quadrupole couplings", "method": {"name": "r²SCAN+rVV10", "program": "dft", "known_error": "In our tests on 74 crystals, 83 quadrupole couplings of various elements lay typically 10% from the measured ones, and within 25% four times in five, though small ones can be far off."}, "notes": ["The gradients are for atoms at rest. Vzz is the tensor's principal value of largest size. A site's number counts its element's sites in the structure's order.", "Spin–orbit coupling is left out, which can move the gradients at and beside Te. In our tests it moved some heavy elements' by next to nothing, and Bi's in Bi₂Se₃ by over half."], "caution": "Some of these results are doubtful; see the notes after them.", "values": {"sites": {"Y1": {"Vzz_1e21_V_per_m2": 0.55, "asymmetry": 0.0}, "Y2": {"Vzz_1e21_V_per_m2": -1.68, "asymmetry": 0.06}, "P": {"Vzz_1e21_V_per_m2": -0.28, "asymmetry": 0.0, "Vzz_axis": "along c"}, "Te": {"Vzz_1e21_V_per_m2": 3.92, "asymmetry": 0.71}, "Se": {"Vzz_1e21_V_per_m2": 0.67, "asymmetry": 0.75}}}, "structure": {"cell": {"a": 8.245, "c": 20.84}, "sites": [["Y", "6c", 0, 0, 0.2618], ["Y", "18h", 0.161, 0.839, 0.0721], ["P", "3a", 0, 0, 0], ["Te", "9d", 0.5, 0, 0.5], ["Se", "9e", 0.5, 0, 0]], "relaxed_in": "r²SCAN+rVV10", "starting_structure": "a calculated one from the Alexandria database"}, "ground_state": {"method": "r²SCAN+rVV10", "program": "dft", "energy_above_hull_meV_per_atom": 67, "magnetic_order": "none"}, "notes_on_the_results": {"notes": ["At P, a coarser mesh of k-points changes the gradient by 5%.", "By Löwdin's projections, P's p orbital along the axis of Vzz holds 1.34 electrons, and the two across it 1.32 each on average. These counts move charge from anions to cations, so they compare only between sites with like neighbours, and to about 0.03 electron. In our tests an imbalance of under 0.2 electron followed the gradient poorly.", "At Y1, Y2, Te and Se, a coarser mesh of k-points may change the gradient by up to a quarter, or by 0.04 × 10²¹ V/m² where it is small."]}, "run_times": {"this_property": ["r²SCAN+rVV10 single point with electric field gradients, 2 runs (15 atoms): 19 s (6×6×6 k-mesh) and 26 s (8×8×8 k-mesh) on 16 vCPUs (Intel Xeon).", "r²SCAN+rVV10 single point (15 atoms, 6×6×6 k-mesh): 15 s on 16 vCPUs (Intel Xeon).", "Together these used 16 vCPU-minutes."]}}